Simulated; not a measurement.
{"material": "amorphous Mg₀.₅Zr₀.₅O₀.₉₁N₀.₃₉ on GaN", "family": "amorphous insulators on GaN and silicon carbide", "design": {"channel": "GaN", "host": "Zr", "guest": "Mg", "share": 0.5, "nitrogen": 0.3}, "what": "one cell of amorphous Mg₀.₅Zr₀.₅O₀.₉₁N₀.₃₉", "formula": "Mg25Zr25N20O45", "method": "Quenched from the melt with the learned potential PET-MAD, which also gave the vibrations, and relaxed with its cell in r²SCAN (our DFT code). The gap with vibrations is from one snapshot, so its difference from the gap at rest is noisy. A gap is at Γ. It passes over one filled level for every 20 anions, and up to as many empty ones that are spread over fewer than ten atoms. The optical permittivity is from r²SCAN in VASP.", "check_against_measurements": {"summary": "Barriers for holes were compared with 18 photoemission values from three groups, mostly of simple oxides on GaN. A change of insulator within one group's values was 0.63 eV off, against 1.03 eV for predicting no change, but among the metal oxides alone it was hardly better than predicting no change. Barriers for electrons failed the same check (1.6 eV off, no better than no change), and oxynitrides, the interface's own dipole and the other properties are unchecked.", "properties": {"barrier for holes": {"bar": "missed, with an error in a change of 0.63 eV, where 0.5 was allowed and predicting no change gives 1.03", "least_change_taken_as_resolved": "0.65 eV"}}, "failed": {"barrier for electrons": "an error in a change of 1.63 eV, against a bar of 0.50 and 1.60 for predicting no change"}}, "known_limit": "Against 12 measured cases on GaN and SiC, ten of this method's conduction edges were within about 0.8 eV, as often high as low. MgO's was about 3 eV too low, and that of an oxide of Al and Ti 1.5 eV too high. So a change in the barrier for electrons between insulators was no better than predicting none.", "caveats": ["By our own rule, a cell is partly crystallised if its cations' strongest Bragg peak is over half a perfect crystal's. Glassy ones have 0.15 to 0.4 of it, and some lie between.", "The hybrid's gaps of these glasses can miss those of real films by about 2 eV either way. Silica's is 9.9 eV against a measured 8.9 (Afanas'ev and Stesmans, 2000), and MgO's barriers on GaN are 2.3 eV for holes and 0.1 for electrons, against a measured 1.2 and 2.8 (Supardan and colleagues, 2019)."], "quench_ps": 13.8, "partly_crystallised": false, "density_g_cm3": 4.333, "optical_permittivity_zz": 4.663, "gap_ev": {"r2scan": 2.927, "hse06": 3.668, "dielectric_dependent_pbe0": 4.131, "dielectric_dependent_pbe0_with_vibrations": 3.971}, "cations": {"Mg": {"anions_around": 4.76, "median_bond_angstrom": 2.042}, "Zr": {"anions_around": 5.76, "median_bond_angstrom": 2.144}}, "largest_force_left_ev_angstrom": 0.24, "structure_from_learned_potential": {"lattice_angstrom": [[11.517, 0.0, 0.0], [0.0, 11.517, 0.0], [0.0, 0.0, 11.517]], "sites_fractional": [["N", 0.0344, 0.2871, 0.7575], ["Zr", 0.0229, 0.2695, 0.0626], ["Zr", 0.9755, 0.0298, 0.2746], ["O", 0.9095, 0.909, 0.1533], ["Zr", 0.2659, 0.9728, 0.3297], ["N", 0.7735, 0.9079, 0.5963], ["Zr", 0.4752, 0.004, 0.5108], ["Mg", 0.9938, 0.6267, 0.8284], ["O", 0.5294, 0.4157, 0.6278], ["N", 0.2476, 0.5625, 0.3253], ["N", 0.719, 0.286, 0.5502], ["O", 0.9156, 0.9083, 0.3979], ["O", 0.3106, 0.8115, 0.2332], ["O", 0.9402, 0.1924, 0.3957], ["N", 0.4215, 0.0905, 0.3585], ["Zr", 0.1551, 0.7634, 0.116], ["Zr", 0.5904, 0.1177, 0.2757], ["O", 0.0405, 0.756, 0.9445], ["O", 0.5738, 0.9891, 0.1652], ["Zr", 0.8065, 0.8404, 0.7469], ["Mg", 0.1717, 0.0358, 0.0757], ["Mg", 0.2395, 0.6389, 0.6327], ["Zr", 0.7193, 0.6189, 0.3877], ["Zr", 0.5623, 0.4, 0.2227], ["Mg", 0.3522, 0.1977, 0.2277], ["O", 0.3441, 0.0633, 0.8491], ["Mg", 0.4651, 0.5262, 0.5089], ["Mg", 0.899, 0.8378, 0.0025], ["Mg", 0.3603, 0.8843, 0.8421], ["Zr", 0.4235, 0.567, 0.9937], ["N", 0.7316, 0.8031, 0.0171], ["O", 0.1229, 0.9239, 0.2136], ["O", 0.4701, 0.3748, 0.3936], ["O", 0.7281, 0.783, 0.2888], ["N", 0.9042, 0.5143, 0.9668], ["Mg", 0.9459, 0.8144, 0.5348], ["O", 0.4046, 0.71, 0.8835], ["O", 0.3299, 0.0535, 0.1359], ["O", 0.5716, 0.8497, 0.4692], ["Zr", 0.2133, 0.4645, 0.1678], ["N", 0.0631, 0.1494, 0.1744], ["Mg", 0.7328, 0.9254, 0.1482], ["N", 0.4164, 0.4883, 0.1618], ["O", 0.1443, 0.2837, 0.4956], ["Mg", 0.7202, 0.117, 0.5994], ["N", 0.2164, 0.8108, 0.7488], ["N", 0.7162, 0.3771, 0.819], ["O", 0.9154, 0.9384, 0.8542], ["Zr", 0.8114, 0.313, 0.4081], ["Mg", 0.4416, 0.0835, 0.998], ["Mg", 0.4913, 0.0732, 0.7703], ["Mg", 0.7192, 0.4997, 0.9577], ["N", 0.1007, 0.0261, 0.6917], ["O", 0.3837, 0.4512, 0.8793], ["O", 0.7707, 0.0376, 0.2759], ["Zr", 0.915, 0.5315, 0.1483], ["O", 0.6847, 0.2778, 0.2985], ["Mg", 0.5388, 0.278, 0.52], ["Zr", 0.9039, 0.3884, 0.8335], ["O", 0.8783, 0.1225, 0.6517], ["O", 0.48, 0.9173, 0.9635], ["Zr", 0.6927, 0.2561, 0.9442], ["Zr", 0.1048, 0.9096, 0.8505], ["N", 0.7434, 0.5399, 0.2262], ["O", 0.4821, 0.9133, 0.693], ["Mg", 0.039, 0.1363, 0.5408], ["Mg", 0.2158, 0.4093, 0.8742], ["O", 0.2449, 0.3167, 0.2696], ["O", 0.1761, 0.3488, 0.0248], ["O", 0.055, 0.5066, 0.5114], ["O", 0.5341, 0.6042, 0.3586], ["O", 0.5232, 0.14, 0.6221], ["Zr", 0.7044, 0.4384, 0.6405], ["O", 0.6521, 0.7559, 0.7716], ["Mg", 0.0884, 0.2637, 0.325], ["O", 0.2984, 0.467, 0.5733], ["Zr", 0.3974, 0.6482, 0.2574], ["O", 0.6424, 0.0682, 0.4479], ["O", 0.5981, 0.6031, 0.9804], ["Zr", 0.7356, 0.9202, 0.4168], ["O", 0.5039, 0.2382, 0.1701], ["O", 0.1015, 0.0866, 0.9229], ["O", 0.1211, 0.0396, 0.41], ["Zr", 0.5477, 0.7605, 0.6206], ["N", 0.3246, 0.9164, 0.4846], ["Zr", 0.9592, 0.1273, 0.7995], ["O", 0.5753, 0.1397, 0.9017], ["N", 0.2445, 0.6179, 0.0554], ["Mg", 0.9162, 0.5825, 0.5701], ["N", 0.8737, 0.227, 0.9426], ["Mg", 0.2281, 0.6753, 0.8732], ["O", 0.8868, 0.6851, 0.4334], ["O", 0.2172, 0.8836, 0.9907], ["O", 0.9226, 0.726, 0.6934], ["O", 0.263, 0.3033, 0.7415], ["O", 0.8701, 0.4971, 0.7008], ["Mg", 0.3913, 0.4077, 0.7168], ["Mg", 0.2893, 0.3853, 0.4196], ["Zr", 0.5803, 0.7785, 0.9335], ["Mg", 0.907, 0.7825, 0.2761], ["O", 0.653, 0.3762, 0.0619], ["Mg", 0.2135, 0.1493, 0.7892], ["N", 0.1455, 0.543, 0.7699], ["N", 0.0244, 0.666, 0.2119], ["Zr", 0.1362, 0.3929, 0.6383], ["O", 0.4111, 0.6666, 0.5999], ["O", 0.4986, 0.7305, 0.1276], ["Zr", 0.0941, 0.6266, 0.3921], ["Zr", 0.1894, 0.8974, 0.5932], ["Mg", 0.4319, 0.8928, 0.129], ["O", 0.8053, 0.4791, 0.47], ["N", 0.117, 0.7547, 0.5106], ["Mg", 0.666, 0.6843, 0.1418], ["N", 0.0134, 0.396, 0.2006], ["O", 0.6528, 0.6126, 0.5653]]}, "structure_after_r2scan": {"lattice_angstrom": [[11.835, 0.101, 0.261], [0.101, 11.327, -0.223], [0.261, -0.223, 11.126]], "sites_fractional": [["N", 0.9867, 0.2562, 0.7016], ["Zr", 0.0538, 0.2678, 0.0816], ["Zr", 0.9883, 0.0306, 0.2999], ["O", 0.9087, 0.9289, 0.1656], ["Zr", 0.2603, 0.9774, 0.3279], ["N", 0.7842, 0.9788, 0.6042], ["Zr", 0.45, 0.0051, 0.524], ["Mg", 0.9569, 0.6402, 0.7975], ["O", 0.5362, 0.4046, 0.6294], ["N", 0.2396, 0.6211, 0.2697], ["N", 0.7264, 0.2671, 0.5531], ["O", 0.9097, 0.9015, 0.4104], ["O", 0.3276, 0.823, 0.2245], ["O", 0.9565, 0.1964, 0.4111], ["N", 0.3747, 0.1112, 0.3735], ["Zr", 0.1802, 0.7498, 0.1323], ["Zr", 0.5279, 0.1435, 0.2835], ["O", 0.0351, 0.7473, 0.9228], ["O", 0.5816, 0.0039, 0.1861], ["Zr", 0.7997, 0.9045, 0.7649], ["Mg", 0.1826, 0.0221, 0.0776], ["Mg", 0.2415, 0.6259, 0.6191], ["Zr", 0.7226, 0.6093, 0.378], ["Zr", 0.5507, 0.3992, 0.2138], ["Mg", 0.2919, 0.2076, 0.196], ["O", 0.3422, 0.0641, 0.8695], ["Mg", 0.4605, 0.4949, 0.5037], ["Mg", 0.9103, 0.8355, 0.0135], ["Mg", 0.3597, 0.8783, 0.8499], ["Zr", 0.4278, 0.5744, 0.9504], ["N", 0.7391, 0.8333, 0.0147], ["O", 0.1256, 0.9174, 0.2124], ["O", 0.4832, 0.3364, 0.3939], ["O", 0.7294, 0.791, 0.3124], ["N", 0.8979, 0.5371, 0.9498], ["Mg", 0.9403, 0.7893, 0.5348], ["O", 0.4446, 0.7142, 0.8332], ["O", 0.3349, 0.0465, 0.1396], ["O", 0.5738, 0.8592, 0.4951], ["Zr", 0.2508, 0.4693, 0.1562], ["N", 0.1049, 0.1545, 0.2062], ["Mg", 0.7451, 0.9687, 0.1553], ["N", 0.4245, 0.5111, 0.1422], ["O", 0.169, 0.246, 0.4984], ["Mg", 0.8015, 0.1533, 0.6515], ["N", 0.2141, 0.7904, 0.7386], ["N", 0.7334, 0.37, 0.8117], ["O", 0.9344, 0.9497, 0.8816], ["Zr", 0.7954, 0.2613, 0.3875], ["Mg", 0.4417, 0.1028, 0.0068], ["Mg", 0.4828, 0.078, 0.7761], ["Mg", 0.724, 0.5043, 0.9899], ["N", 0.1051, 0.0185, 0.7026], ["O", 0.392, 0.4402, 0.8524], ["O", 0.7946, 0.0741, 0.3152], ["Zr", 0.9292, 0.543, 0.1294], ["O", 0.6652, 0.2678, 0.2749], ["Mg", 0.5585, 0.25, 0.5311], ["Zr", 0.9089, 0.3985, 0.8208], ["O", 0.7904, 0.102, 0.8181], ["O", 0.4868, 0.9219, 0.9647], ["Zr", 0.7066, 0.2437, 0.9298], ["Zr", 0.1077, 0.8981, 0.8493], ["N", 0.7588, 0.5639, 0.1965], ["O", 0.4566, 0.9226, 0.6919], ["Mg", 0.062, 0.132, 0.5578], ["Mg", 0.2247, 0.4232, 0.88], ["O", 0.2546, 0.3507, 0.289], ["O", 0.2086, 0.3308, 0.0298], ["O", 0.0658, 0.4607, 0.4689], ["O", 0.5438, 0.5644, 0.3429], ["O", 0.4463, 0.168, 0.6341], ["Zr", 0.7016, 0.4379, 0.636], ["O", 0.6563, 0.8062, 0.7594], ["Mg", 0.0906, 0.3075, 0.3516], ["O", 0.3043, 0.4314, 0.569], ["Zr", 0.4188, 0.6618, 0.2584], ["O", 0.5944, 0.085, 0.4439], ["O", 0.6019, 0.608, 0.9592], ["Zr", 0.7283, 0.95, 0.4381], ["O", 0.4593, 0.2488, 0.1543], ["O", 0.106, 0.1009, 0.9426], ["O", 0.1121, 0.0024, 0.4361], ["Zr", 0.5272, 0.7517, 0.6325], ["N", 0.3215, 0.8993, 0.4752], ["Zr", 0.9657, 0.1284, 0.839], ["O", 0.5654, 0.1599, 0.8999], ["N", 0.2485, 0.6008, 0.0095], ["Mg", 0.9172, 0.515, 0.5206], ["N", 0.9079, 0.2624, 0.9619], ["Mg", 0.1736, 0.6608, 0.8634], ["O", 0.8939, 0.6547, 0.4225], ["O", 0.2203, 0.8699, 0.985], ["O", 0.9063, 0.776, 0.7053], ["O", 0.2358, 0.2933, 0.7558], ["O", 0.8634, 0.5136, 0.6828], ["Mg", 0.3935, 0.3417, 0.7031], ["Mg", 0.321, 0.2907, 0.4374], ["Zr", 0.5966, 0.7873, 0.9299], ["Mg", 0.899, 0.7877, 0.2786], ["O", 0.6497, 0.3668, 0.0595], ["Mg", 0.2185, 0.1336, 0.7984], ["N", 0.1155, 0.5224, 0.7576], ["N", 0.0229, 0.6842, 0.198], ["Zr", 0.1397, 0.3745, 0.6328], ["O", 0.4054, 0.6544, 0.5664], ["O", 0.5203, 0.745, 0.1394], ["Zr", 0.0876, 0.6131, 0.368], ["Zr", 0.1791, 0.8797, 0.58], ["Mg", 0.4495, 0.9056, 0.1351], ["O", 0.7866, 0.4497, 0.4397], ["N", 0.1088, 0.7261, 0.5077], ["Mg", 0.6839, 0.7203, 0.1494], ["N", 0.0317, 0.4145, 0.1979], ["O", 0.6478, 0.6141, 0.5649]]}, "run_times": ["r²SCAN and HSE06 on the channel's crystal in our DFT code (4 atoms): 11 s on 16 vCPUs (Intel Xeon).", "melt, quench and vibrations of the glass with PET-MAD, 6 runs (115 atoms): 2,137 to 2,238 s each on 4 vCPUs (AMD EPYC).", "r²SCAN relaxation of the glass in our DFT code, 6 runs (115 atoms): 210 to 1,038 s each on 16 vCPUs (AMD EPYC, Intel Xeon).", "levels of the glass in our DFT code, once with HSE06 and twice with dielectric-dependent PBE0, 6 runs (115 atoms): 276 to 487 s each on 16 vCPUs (AMD EPYC, Intel Xeon).", "melt and quench of the insulator on the channel with PET-MAD, 10 runs (296 atoms): 733 to 1,721 s each on 16 vCPUs (AMD EPYC, Intel Xeon).", "r²SCAN relaxation of the stack in our DFT code, 10 runs (386 atoms): 341 to 924 s each on 16 vCPUs (AMD EPYC, Intel Xeon)."]}